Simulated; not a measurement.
{"material": "amorphous SiO₂/largely crystalline HfO₂ with an oxide layer of Po", "family": "dipole layers between amorphous silica and largely crystalline hafnia", "design": {"dopant": "Po", "codopant": null, "share": 50}, "added_cations_1e14_per_cm2": {"Po": 7.26}, "method": "Learned potentials made this structure. NEP89 quenched the two films, and PET-MAD relaxed them, and then, with every mass set to 25 u, melted the middle of the stack at 5000 K, held it at 3200 K for 4.5 ps, cooled it to 1400 K in 9 ps and then to 100 K, and relaxed it. r²SCAN at 500 eV (PAW, Γ point, dipole correction) then relaxed it for up to 12 steps, towards 0.12 eV/Å. Atoms tagged 0 stayed where the potentials put them, and those tagged 2 moved as one body. The undoped stacks' and crystalline oxides' values were calculated beforehand in the DFT code, with the same PAW files. A threshold shift is the vacuum step of a blank, which is the same stack with a layer of HfO₂, less this stack's.", "check_against_measurements": "This method missed its check: for six elements, differences between mean shifts were 0.32 V off, where 0.25 was allowed and predicting no change gives 0.44. That supports a large change's direction, and not its size. The other quantities are unchecked. No measured shift was compared for Po.", "limits": "There is no silicon channel, gate metal or fixed charge, and the layer was put at the interface by hand. The potentials have no explicit long-range electrostatics. PET-MAD's energies favour large dipoles more than r²SCAN's do, so it probably exaggerates differences between layers. The slab's free faces can set its gap. The melt's height is fixed by an assumed volume for each oxide, which the added thickness mostly repeats.", "note": "This is one small glass. Its step scatters from glass to glass by 0.6 to 1.2 V, depending on the layer, so only the mean of many is a prediction. A state's shares are as the DFT code divides it among the atoms, and another division would give other shares.", "zero_of_the_shifts": "The blank only adds HfO₂ to HfO₂, which should shift nothing, yet its vacuum step lies 0.26 ± 0.05 V from that of the stack with no layer, for an unknown cause. So the zero of these shifts is unsure by about that much, and those from the blank were mostly more negative than the measured ones.", "threshold_shift_of_all_cells_V": {"mean": -0.785, "standard_error": 0.059, "cells": 126, "mean_from_the_stack_with_no_layer": -0.517}, "r2SCAN": {"vacuum_step_hafnia_less_silica_eV": -1.283, "slab_gap_eV": 3.198, "highest_filled_state_shares": {"O": 0.95, "Si": 0.0, "Hf": 0.05, "Po": 0.0}, "lowest_empty_state_shares": {"O": 0.47, "Si": 0.0, "Hf": 0.05, "Po": 0.47}, "threshold_shift_V": 0.181, "largest_force_left_eV_per_angstrom": 0.378, "dopants": {"Po": {"effective_coordination_number": 3.81, "oxygen_bond_angstrom": 2.096, "share_of_its_oxygens_on_Si": 0.41, "share_of_its_oxygens_on_Hf": 0.44}}, "Si_O_Si_bridges": 42, "oxygens_on_one_Si": 12, "O_O_bonds": 0}, "structure_from_the_learned_potentials": {"cell_angstrom": [10.5, 10.5, 30.0], "elements": "O Si O Si O O Si Si O Si O Si O O O O Si O O O O Si Si O O O Si O O O O O Si O O O O Si O O O O Si O O Si Si Si O O O Si O O Si O O O O O O Si Si O O O O O Si Si Si Si O O O O O Hf O Hf O Hf O O O O Hf O O O Hf O O O Hf Hf O O O O O Hf O O O Hf O O O O O Hf Hf Hf Hf Hf Hf O O Hf O O O O Hf Hf O Hf O O Hf O Hf O O O O Hf Hf Hf O O O O O O Po Po O Po O O O O Po O O O O O O Po Po Po O Po O O", "tags": "110001111000001110101000011001101010100010010100000011001001111111111100121211121111221212211211111221221222122112122122212212122222111122121211111111111111111111111111", "positions_angstrom": [[3.12, 8.614, 13.163], [7.303, 3.781, 10.965], [5.775, 4.204, 5.757], [0.482, 7.724, 6.4], [7.397, 4.171, 7.767], [3.216, 3.646, 10.073], [5.42, 0.074, 10.926], [1.607, 8.991, 12.659], [6.435, 10.461, 14.983], [7.151, 4.893, 6.32], [1.87, 5.605, 8.635], [2.647, 4.184, 8.646], [4.549, 8.046, 6.658], [10.038, 4.964, 7.631], [6.736, 5.205, 10.535], [5.294, 7.263, 11.223], [6.263, 6.669, 10.087], [0.224, 9.252, 5.856], [7.566, 7.678, 9.947], [6.677, 8.81, 7.771], [4.765, 1.578, 10.993], [1.114, 0.074, 6.308], [10.056, 5.0, 6.0], [2.691, 8.866, 8.561], [0.391, 0.531, 7.676], [0.664, 3.361, 10.245], [3.56, 2.648, 11.301], [0.072, 7.45, 7.976], [1.223, 1.496, 5.527], [10.306, 5.801, 10.196], [10.146, 1.999, 13.55], [8.544, 4.627, 5.496], [2.633, 9.725, 9.921], [0.797, 4.043, 5.52], [4.144, 3.62, 12.478], [3.434, 2.932, 5.811], [6.693, 10.246, 9.939], [5.918, 7.465, 7.289], [4.088, 4.281, 7.91], [10.306, 6.548, 5.518], [2.115, 1.976, 11.69], [8.363, 1.619, 7.861], [0.286, 5.98, 8.656], [6.736, 3.334, 12.405], [2.669, 10.062, 6.362], [5.484, 3.651, 13.395], [9.507, 0.617, 8.484], [7.537, 9.067, 9.116], [5.611, 6.534, 8.581], [2.092, 7.518, 6.348], [8.942, 9.605, 8.589], [4.738, 3.371, 6.714], [6.982, 2.668, 9.849], [10.083, 1.109, 9.98], [7.131, 2.637, 8.251], [1.788, 3.089, 7.773], [8.869, 3.84, 11.235], [5.706, 2.26, 7.484], [6.842, 6.506, 6.352], [2.179, 9.197, 17.066], [4.15, 9.7, 10.464], [1.056, 1.755, 10.4], [6.522, 9.464, 13.724], [1.369, 1.289, 15.509], [3.999, 1.103, 16.309], [1.652, 9.018, 11.021], [5.948, 10.17, 12.403], [2.1, 0.736, 9.604], [0.459, 0.805, 14.287], [10.355, 4.465, 11.156], [1.808, 2.898, 6.136], [3.081, 8.616, 6.996], [8.775, 8.881, 16.807], [2.01, 8.996, 24.5], [9.302, 2.676, 19.883], [5.51, 8.994, 24.496], [5.491, 7.862, 20.708], [0.277, 6.57, 20.365], [10.351, 8.063, 19.171], [3.761, 2.597, 24.062], [1.986, 2.642, 20.506], [3.748, 1.513, 20.33], [5.533, 3.962, 16.808], [0.238, 4.689, 12.719], [3.763, 4.066, 22.671], [7.262, 4.065, 22.68], [5.439, 4.058, 18.981], [2.019, 6.553, 24.445], [5.381, 9.169, 17.162], [0.26, 4.069, 22.684], [7.259, 2.592, 24.067], [0.313, 0.059, 18.795], [5.583, 0.17, 20.811], [9.009, 6.552, 24.452], [3.762, 6.786, 20.389], [0.324, 1.365, 20.308], [6.659, 5.73, 18.493], [7.506, 8.305, 19.353], [1.984, 5.356, 20.835], [2.014, 3.745, 24.492], [7.264, 1.34, 22.481], [5.532, 9.318, 19.217], [3.768, 6.594, 22.486], [0.252, 1.343, 22.486], [1.965, 7.826, 20.554], [5.513, 5.184, 22.968], [0.258, 9.315, 22.686], [7.263, 6.593, 22.49], [9.879, 10.284, 14.932], [3.758, 9.314, 22.68], [9.008, 3.744, 24.5], [2.519, 2.477, 16.521], [2.104, 4.167, 19.127], [3.761, 7.846, 24.073], [2.056, 9.295, 19.123], [0.26, 7.848, 24.08], [9.01, 5.185, 22.976], [2.0, 0.101, 20.839], [5.511, 1.301, 24.432], [7.26, 7.845, 24.076], [3.759, 1.34, 22.48], [9.012, 0.255, 20.784], [7.262, 9.312, 22.682], [5.511, 6.55, 24.446], [8.991, 9.48, 18.632], [0.258, 2.597, 24.07], [5.464, 2.633, 20.448], [5.511, 10.428, 22.963], [0.262, 6.595, 22.494], [9.008, 8.996, 24.504], [2.008, 10.432, 22.969], [5.507, 3.742, 24.493], [7.107, 6.609, 20.325], [3.777, 5.34, 18.99], [7.187, 2.963, 18.663], [8.932, 5.805, 20.832], [2.008, 1.305, 24.437], [9.008, 10.432, 22.97], [7.308, 1.564, 20.215], [2.013, 5.185, 22.97], [7.232, 0.253, 18.712], [9.006, 1.302, 24.443], [8.116, 5.365, 15.818], [5.563, 5.291, 20.816], [5.611, 8.114, 14.111], [0.84, 2.644, 18.106], [4.312, 6.898, 13.099], [9.457, 8.348, 14.888], [0.231, 5.109, 18.899], [6.239, 5.804, 16.245], [8.014, 8.851, 13.513], [1.316, 10.493, 13.184], [3.741, 0.081, 18.984], [3.804, 8.134, 18.933], [9.193, 3.706, 14.192], [2.236, 4.592, 17.05], [0.531, 8.001, 13.343], [3.606, 6.567, 15.204], [2.817, 3.58, 14.841], [5.547, 2.461, 14.46], [3.644, 2.802, 18.53], [1.906, 5.32, 15.192], [6.377, 1.753, 16.157], [9.431, 3.632, 17.978], [0.008, 4.032, 15.675], [3.827, 9.532, 15.959], [8.29, 2.466, 15.804], [5.692, 5.137, 14.042]]}, "structure_after_r2SCAN": {"cell_angstrom": [10.5, 10.5, 30.0], "elements": "O Si O Si O O Si Si O Si O Si O O O O Si O O O O Si Si O O O Si O O O O O Si O O O O Si O O O O Si O O Si Si Si O O O Si O O Si O O O O O O Si Si O O O O O Si Si Si Si O O O O O Hf O Hf O Hf O O O O Hf O O O Hf O O O Hf Hf O O O O O Hf O O O Hf O O O O O Hf Hf Hf Hf Hf Hf O O Hf O O O O Hf Hf O Hf O O Hf O Hf O O O O Hf Hf Hf O O O O O O Po Po O Po O O O O Po O O O O O O Po Po Po O Po O O", "tags": "110001111000001110101000011001101010100010010100000011001001111111111100121211121111221212211211111221221222122112122122212212122222111122121211111111111111111111111111", "positions_angstrom": [[2.782, 8.23, 12.834], [7.318, 3.799, 10.968], [5.775, 4.204, 5.757], [0.482, 7.724, 6.4], [7.397, 4.171, 7.767], [3.158, 3.61, 10.073], [5.35, 0.011, 10.911], [1.337, 8.861, 12.44], [6.341, 10.14, 14.915], [7.151, 4.893, 6.32], [1.87, 5.605, 8.635], [2.647, 4.184, 8.646], [4.549, 8.046, 6.658], [10.038, 4.964, 7.631], [6.712, 5.212, 10.561], [5.266, 7.272, 11.176], [6.265, 6.678, 10.076], [0.224, 9.252, 5.856], [7.574, 7.672, 9.94], [6.677, 8.81, 7.771], [4.745, 1.542, 10.968], [1.114, 0.074, 6.308], [10.056, 5.0, 6.0], [2.691, 8.866, 8.561], [0.391, 0.531, 7.676], [0.603, 3.344, 10.243], [3.488, 2.552, 11.255], [0.072, 7.45, 7.976], [1.223, 1.496, 5.527], [10.31, 5.79, 10.194], [10.013, 1.832, 13.435], [8.544, 4.627, 5.496], [2.56, 9.804, 9.849], [0.797, 4.043, 5.52], [4.031, 3.55, 12.423], [3.434, 2.932, 5.811], [6.639, 10.214, 9.935], [5.918, 7.465, 7.289], [4.088, 4.281, 7.91], [10.306, 6.548, 5.518], [2.054, 1.864, 11.659], [8.363, 1.619, 7.861], [0.286, 5.98, 8.656], [6.667, 3.252, 12.342], [2.669, 10.062, 6.362], [5.379, 3.482, 13.307], [9.507, 0.617, 8.484], [7.537, 9.067, 9.116], [5.611, 6.534, 8.581], [2.092, 7.518, 6.348], [8.942, 9.605, 8.589], [4.738, 3.371, 6.714], [7.051, 2.68, 9.85], [10.074, 1.072, 9.985], [7.131, 2.637, 8.251], [1.788, 3.089, 7.773], [8.855, 3.928, 11.379], [5.706, 2.26, 7.484], [6.842, 6.506, 6.352], [1.645, 8.773, 16.713], [4.032, 9.693, 10.497], [1.03, 1.756, 10.34], [6.258, 9.156, 13.648], [0.885, 0.935, 15.568], [3.687, 0.746, 15.936], [1.422, 9.197, 10.846], [5.825, 10.041, 12.38], [2.124, 0.837, 9.479], [0.182, 0.551, 14.182], [10.381, 4.477, 11.196], [1.808, 2.898, 6.136], [3.081, 8.616, 6.996], [8.423, 8.62, 16.473], [1.509, 8.634, 24.15], [8.716, 2.351, 19.653], [5.009, 8.632, 24.146], [4.997, 7.516, 20.345], [-0.202, 6.256, 20.048], [9.905, 7.772, 18.862], [3.26, 2.234, 23.712], [1.533, 2.305, 20.217], [3.261, 1.13, 20.002], [4.996, 3.732, 16.539], [0.386, 4.677, 12.707], [3.262, 3.704, 22.321], [6.761, 3.703, 22.33], [4.966, 3.707, 18.708], [1.518, 6.191, 24.095], [4.864, 8.725, 16.801], [-0.242, 3.707, 22.334], [6.758, 2.23, 23.717], [-0.176, -0.246, 18.441], [5.086, -0.203, 20.434], [8.508, 6.19, 24.102], [3.264, 6.441, 20.065], [-0.166, 1.082, 19.932], [6.303, 5.309, 18.235], [7.02, 7.937, 18.973], [1.482, 5.029, 20.496], [1.512, 3.383, 24.142], [6.763, 0.978, 22.131], [5.018, 8.938, 18.856], [3.267, 6.232, 22.136], [-0.249, 0.981, 22.136], [1.48, 7.498, 20.254], [5.012, 4.821, 22.618], [-0.244, 8.952, 22.336], [6.762, 6.23, 22.14], [9.426, 10.063, 14.458], [3.258, 8.952, 22.33], [8.507, 3.381, 24.15], [2.227, 2.148, 16.272], [1.627, 3.83, 18.828], [3.26, 7.483, 23.723], [1.515, 8.933, 18.799], [-0.241, 7.486, 23.73], [8.509, 4.822, 22.626], [1.492, -0.24, 20.47], [5.01, 0.938, 24.082], [6.759, 7.482, 23.726], [3.258, 0.977, 22.13], [8.497, -0.133, 20.379], [6.761, 8.95, 22.332], [5.01, 6.188, 24.096], [8.517, 9.164, 18.334], [-0.243, 2.234, 23.72], [4.974, 2.276, 20.161], [5.01, 10.066, 22.613], [-0.239, 6.233, 22.144], [8.507, 8.634, 24.154], [1.507, 10.07, 22.619], [5.006, 3.38, 24.143], [6.638, 6.281, 20.022], [3.312, 4.984, 18.695], [6.627, 2.518, 18.261], [8.459, 5.452, 20.464], [1.507, 0.942, 24.087], [8.507, 10.07, 22.62], [6.805, 1.196, 19.871], [1.512, 4.823, 22.62], [6.708, -0.096, 18.298], [8.505, 0.939, 24.093], [7.716, 4.911, 15.724], [5.094, 4.953, 20.484], [5.144, 7.964, 13.998], [0.271, 2.324, 17.992], [4.07, 6.646, 12.849], [9.236, 8.104, 14.638], [-0.193, 4.877, 18.513], [5.855, 5.502, 16.078], [7.629, 8.293, 13.439], [1.267, 10.27, 13.269], [3.234, -0.272, 18.6], [3.278, 7.775, 18.596], [8.797, 3.292, 14.22], [1.878, 4.179, 16.766], [0.129, 7.925, 12.931], [3.175, 6.174, 14.783], [2.372, 3.154, 14.531], [5.45, 2.23, 14.287], [3.187, 2.427, 18.232], [1.497, 4.915, 14.877], [6.01, 1.34, 16.035], [8.979, 3.394, 17.747], [-0.396, 3.733, 15.66], [3.302, 9.164, 15.653], [8.011, 2.051, 15.664], [5.532, 4.978, 13.931]]}, "run_times": ["melt and quench of 2 cells with the learned potential PET-MAD, 64 runs (168 atoms): 2,073 to 5,626 s each on 4 vCPUs (AMD EPYC, Intel Xeon).", "r²SCAN relaxation, 128 runs (168 atoms): 518 to 2,267 s each on 16 vCPUs (AMD EPYC, Intel Xeon).", "HSE06 single point, 4 runs (168 atoms): 678 to 897 s each on 16 vCPUs (AMD EPYC)."]}